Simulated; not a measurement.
{"formula": "Y4CoPd3", "space_group": "Pmm2", "property": "Bader charges", "method": {"name": "r²SCAN, with Bader's analysis of the density", "program": "our DFT code", "known_error": "In our tests on over 100 crystals, our DFT code's and VASP's mean charges of an element differed by 0.01 e in the median, and by about 0.3 e at most, in perchlorates, where our DFT code's match a calculation with all the electrons."}, "notes": ["Sites are numbered by element in the order of the structure's list, and are given only where an element's atoms differ by 0.05 e or more.", "A Bader charge is not an oxidation state: in a salt it's usually smaller, and in an alloy it also counts how the atoms share the space.", "Our own script averages the atoms' charges, and gives any maximum of the density on a bond between two like atoms of a non-metal or metalloid to those atoms.", "Electrons between the atoms, as in an electride, count as an atom's unless the density has a maximum there.", "The remaining notes are on the crystal's structure and ground state.", "r²SCAN puts the magnetic metals Cr, Fe and Co too low in energy beside many of their compounds, so one that has been made can seem unstable, most of all where that element is among its competing phases.", "r²SCAN can give a metal moments that are too large, or that the real one lacks, and can choose the wrong order."], "structure": {"cell": {"a": 3.735, "b": 4.505, "c": 10.394}, "sites": [["Y", "1a", 0, 0, 0], ["Y", "1b", 0, 0.5, 0.2696], ["Y", "1c", 0.5, 0, 0.4992], ["Y", "1d", 0.5, 0.5, 0.7839], ["Pd", "1a", 0, 0, 0.7191], ["Pd", "1b", 0, 0.5, 0.5517], ["Pd", "1c", 0.5, 0, 0.2176], ["Co", "1d", 0.5, 0.5, 0.058]], "relaxed_in": "r²SCAN", "starting_structure": "a guess, made by putting other elements into a known structure and scaling its cell"}, "values": {"mean_charges_e": {"Y": 1.58, "Co": -1.43, "Pd": -1.64}, "charges_of_unlike_sites_e": {"Y1": 1.52, "Y2": 1.58, "Y3": 1.65, "Y4": 1.58, "Pd1": -1.6, "Pd2": -1.59, "Pd3": -1.72}, "mean_basin_volumes_Å3": {"Y": 16.5, "Pd": 28.0, "Co": 25.0}}, "ground_state": {"method": "r²SCAN", "program": "our DFT code", "energy_above_hull_meV_per_atom": 47, "magnetic_order": "antiferromagnetic"}, "run_times": {"this_property": ["Our DFT code, r²SCAN single point with Bader charges (16 atoms, 264 k-points, spin-polarised): 98 s on 16 vCPUs (AMD EPYC)."]}}